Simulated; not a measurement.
{"formula": "Rb2BiNpO6", "space_group": "Fm-3m", "property": "refractive index and optical absorption", "method": {"name": "r²SCAN with spin–orbit coupling, by independent particles, with the shift that would give HSE06's gap without the coupling, and without excitons, local fields or phonons", "program": "dft", "known_error": "In our tests it missed 15 measured gaps of compounds of Tl, Pb or Bi by 0.4 eV on average, mostly too low, and eight refractive indices were 4% too high."}, "notes": ["Each transition is smeared by 0.1 eV, which limits how well an onset is placed.", "The remaining notes are on the crystal's structure and ground state.", "Where empty 5f levels set the gap, that in r²SCAN can be far narrower than a hybrid functional's, and we haven't tested it against measurement.", "With spin–orbit coupling a gap in r²SCAN is usually too narrow, so it needn't be nearer the real one than the gap without."], "caution": "Some of these results are doubtful; see the notes after them.", "structure": {"cell": {"a": 8.726}, "sites": [["Rb", "8c", 0.25, 0.25, 0.25], ["Bi", "4a", 0, 0, 0], ["Np", "4b", 0.5, 0.5, 0.5], ["O", "24e", 0.2682, 0, 0]], "relaxed_in": "r²SCAN", "starting_structure": "a calculated one from the Alexandria database"}, "values": {"refractive_index_at_long_wavelengths": 2.35, "electronic_permittivity": 5.54, "refractive_index_at_589_nm": 2.56, "abbe_number": null, "onset_of_direct_absorption_at_1_per_μm_eV": 2.69, "onset_above_band_gap_eV": 0.57, "onset_of_direct_absorption_at_10_per_μm_eV": 2.98, "direct_absorption_at_589_nm_per_μm": 0, "efficiency_of_an_ideal_solar_cell_0.5_μm_thick_by_direct_absorption_percent": 10.7}, "ground_state": {"method": "r²SCAN", "program": "dft", "energy_above_hull_meV_per_atom": 31, "magnetic_order": "none"}, "notes_on_the_results": {"notes": ["Every transition is moved up by 1.41 eV, which without the coupling would make the least direct gap 2.27 eV, as in HSE06. The coupling narrows r²SCAN's least direct gap by 0.15 eV, to 0.71 eV, which the shift makes 2.12 eV. It narrows r²SCAN's band gap by 0.16 eV, and the same change turns the 2.27 eV in HSE06 into 2.11 eV.", "Direct absorption that is under 1 per μm, but can still matter in a thick piece, begins at the least direct gap of 2.12 eV.", "Up to 9 eV, the mean ε₂, smoothed by 0.1 eV, has peaks of 4.5 at 3.2 eV, 8.8 at 4.5 eV and 5.7 at 5.8 eV.", "The index rises by 0.2178 from 656 to 486 nm, for an Abbe number of 7.2, which doesn't count, since the crystal absorbs at or near those wavelengths.", "Sunlight (AM1.5G) offers 12.2 mA/cm² above the band gap of 2.11 eV, of which a film 500 nm thick on a mirror, with no reflection at its front, absorbs 6.5. With only the radiative loss of a perfect absorber with that gap, a film's efficiency would be 10.7%. That is as uncertain as the absorption near the edge.", "Without the coupling, by the same functional and shift, absorption would reach 1 per μm at 3.15 eV, which is 0.88 eV above its band gap of 2.27 eV; the index at 589 nm would be 2.46; a film's efficiency would be 2.3%.", "With an empty 5f shell, the real absorption can begin far under HSE06's gap. UO₃'s begins about 1 eV under it (Wei et al., Chem. Sci. 16, 6744, 2025), and uranyl salts absorb from 2.5 eV (Skrodzki et al., Sci. Rep. 8, 11629, 2018), though our HSE06 gives UO₂F₂ a gap of 5.0 eV. The shift exceeds the unshifted direct gap with the coupling, so the strength of the absorption near the edge is uncertain. r²SCAN misplaces the f levels of Np, so the transitions from or to them are unreliable.", "HSE06's own gap with the coupling is 1.74 eV, where this spectrum takes 2.11."]}, "run_times": {"this_property": ["HSE06 single point with band energies (10 atoms, 5×5×5 k-mesh, bands at 4 k-points): 45 s on 16 vCPUs (AMD EPYC).", "r²SCAN+SOC single point with band energies (10 atoms, 5×5×5 k-mesh, with a search for the band edges over many further k-points): 24 s on 16 vCPUs (AMD EPYC).", "r²SCAN+SOC ground state and band symmetries (10 atoms, 4×4×4 k-mesh): 15 s on 16 vCPUs (AMD EPYC).", "r²SCAN+SOC single point with independent-particle optics (10 atoms, 6×6×6 k-mesh, 30×30×30 k-mesh for the optics, 94 empty bands): 29 min on 16 vCPUs (AMD EPYC).", "r²SCAN single point with independent-particle optics (10 atoms, 6×6×6 k-mesh, 30×30×30 k-mesh for the optics, 47 empty bands): 97 s on 16 vCPUs (AMD EPYC).", "r²SCAN single point with independent-particle optics (10 atoms, 6×6×6 k-mesh, 47 empty bands, k·p interpolation between the k-points): 77 s on 4 vCPUs (Intel Xeon).", "Together these used 8.7 vCPU-hours."]}}